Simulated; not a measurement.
{"formula": "Pb2PdBr6", "space_group": "P2_1/c", "property": "large polarons", "method": {"name": "r²SCAN+rVV10, by Fröhlich's model and Feynman's solution of it, from the band masses, the Born charges and the vibrations at Γ, with the response to a field in r²SCAN", "program": "dft", "known_error": "In our tests on six simple semiconductors and halides, the electrons' coupling lay within 20% of the value that follows from measurements in five (listed by Devreese, arXiv:cond-mat/0004497) and was half of it in CuCl (whose measured phonon we took from memory), and holes, edges of d or f bands and compounds of Pb, Bi or Po weren't tested."}, "notes": ["Spin–orbit coupling is left out. Where an edge is made of the levels of Pb or Br, other than s levels, it can change that carrier's mass severalfold, and the other values change with the mass.", "Masses are in electron masses, at the polar phonons' energy from each band edge, and α is the Fröhlich coupling. The model leaves out short-range forces, which can trap a carrier whatever its α.", "Here k is in the reciprocal vectors of the cell that is given.", "The remaining notes are on the crystal's structure and ground state.", "In our tests on compounds of Rh, Ir, Pd, Pt or Au with oxygen or a halogen, the gap in r²SCAN+rVV10 was typically 30 to 50% narrower than HSE06's, which may itself be too wide."], "caution": "Some of these results are doubtful; see the notes after them.", "structure": {"cell": {"a": 9.493, "b": 6.612, "c": 8.338, "beta": 90.5}, "sites": [["Pb", "4e", 0.2771, 0.0459, 0.6174], ["Pd", "2a", 0, 0, 0], ["Br", "4e", 0.0537, 0.193, 0.3453], ["Br", "4e", 0.2452, 0.6156, 0.4737], ["Br", "4e", 0.4418, 0.1466, 0.327]], "relaxed_in": "r²SCAN+rVV10", "starting_structure": "a calculated one from the Materials Project"}, "values": {"electron_frohlich_coupling": 5.63, "electron_polaron_binding_meV": null, "electron_polaron_mass_m_e": null, "hole_frohlich_coupling": null, "hole_polaron_binding_meV": null, "hole_polaron_mass_m_e": null, "mean_longitudinal_polar_phonon_meV": 13}, "ground_state": {"method": "r²SCAN+rVV10", "program": "dft", "energy_above_hull_meV_per_atom": 1, "magnetic_order": "none"}, "notes_on_the_results": {"notes": ["ε∞ is 6.29 and ε₀ is 26.5, and 1/ε∞ − 1/ε₀, as a mean over directions, is 0.121. The longitudinal polar modes that screen most lie between 8 and 19 meV.", "Electrons, at a point near k = (0.5, 0.47, 0): the conductivity mass is 1.9, and α uses ⟨√m⟩² = 2.0, over 2 bands. Summed over the polar modes, α is 5.63, and with a mean phonon of 13 meV the length √(ħ/2mω) is 12.3 Å. The polaron is bound by 79.7 meV, and its mass is 12. The bands' mixing, which is left out, would make the polaron heavier. By direction and band, the masses run from about 0.86 to 5.9 or more, so one mass stands for them only roughly. The polaron's binding and mass count as no value, since so strongly coupled a carrier may well trap itself and hop, which a large polaron's model doesn't describe. Another valley at a point near k = (0.46, 0, 0.43), 0.07 eV further from the gap, is left out.", "Holes, at a point near k = (0.12, 0.03, 0.17): the conductivity mass is 2.4, and α uses ⟨√m⟩² = 2.8. Summed over the polar modes, α is 6.65, and with a mean phonon of 13 meV the length √(ħ/2mω) is 10.3 Å. The polaron is bound by 98.1 meV, and its mass is 72. With the band's anisotropy, the coupling is taken to add to the polaron's mass as α = 7.93 would in a round band. By direction and band, the masses run from about 1.2 to 6.0 or more, so one mass stands for them only roughly. The polaron's binding and mass are unsure, since so strongly coupled a carrier may well trap itself and hop, which a large polaron's model doesn't describe. None of these numbers for the holes counts as a value, since in r²SCAN+rVV10 another valley at a point near k = (0.5, 0.18, 0), or a flat stretch of the band, lies within 0.05 eV of their edge, and the model leaves that out.", "With so narrow a calculated gap, ε∞ and a light band's mass can be far off, and the polarons' values with them."]}, "run_times": {"this_property": ["r²SCAN+rVV10 finite-difference Γ-point phonons with their ground state, 2 runs (18 atoms): 4.0 min (48 k-points) and 16 min (180 k-points) on 16 vCPUs (Intel Xeon).", "r²SCAN DFPT permittivity and Born charges with their ground state (18 atoms, 48 k-points, further k-points of its own for the field's response): 72 s on 16 vCPUs (Intel Xeon).", "r²SCAN+rVV10 single point with band energies, 7 runs (18 atoms, 24 k-points): from 12 s (bands at 10 k-points) to 2.0 min (bands at 393 k-points) on 16 vCPUs (Intel Xeon), summing to 3.7 min.", "r²SCAN+rVV10 single point with band energies, 2 runs (18 atoms, 24 k-points, bands at 1 k-point): 22 to 24 s each on 4 vCPUs (Intel Xeon).", "Together these used 6.8 vCPU-hours."]}}